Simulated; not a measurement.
{"formula": "BaGe7P12", "space_group": "R-3", "property": "relaxed structure and formation energy", "method": {"name": "r²SCAN", "program": "dft", "known_error": "On compounds other than oxides and halides in our tests, it missed measured formation enthalpies by 0.06 eV per atom and volumes by 1.6% on average. Its competing phases and elements may have used any of our builds. Put on one zero, their energies agreed within 0.13 meV per atom in nine of ten, but about one magnetic run in fifty ended in another state."}, "notes": ["A learned potential took the relaxation's first steps, and DFT finished it. No distortion of lower symmetry was looked for, except any that an order of spins or orbitals brings, so the crystal may be unstable against one.", "The hull is built from a list of measured and predicted phases of these elements, in the same method. Most of those were relaxed by a learned potential and then loosely by DFT, which in a few left the potential's cell as it was.", "A label such as Ge1 counts that element's sites, in the structure's order.", "The formation energy is relative to bcc Ba, diamond Ge and black P (measured enthalpies usually start from red P or else from white P, which lies higher).", "Our list of phases has no other structure of this formula, so none was compared.", "The gap in r²SCAN is typically 20 to 30% too narrow, by our tests."], "values": {"formation_energy_eV_per_atom": -0.221, "energy_above_hull_meV_per_atom": 0, "cohesive_energy_eV_per_atom": 3.71, "band_gap_eV": 1.28, "gap_is_direct": false, "least_direct_gap_eV": 1.39, "density_g_per_cm3": 3.87, "volume_Å3_per_atom": 21.85, "magnetic_order": "none", "dimensions_of_bonding": 3, "is_polar": false, "nearest_neighbours_Å": {"P–P": 2.19, "Ge–P": 2.3, "Ba–P": 3.54}, "neighbours": {"Ba": "12 P (6 at 3.54 and 6 at 3.74 Å) [BaP₁₂ icosahedron]", "Ge1": "6 P at 2.56 Å [GeP₆ octahedron, angles 81 to 99°]", "Ge2": "3 P (1 at 2.30, 1 at 2.33 and 1 at 2.36 Å) and 1 Ge at 2.45 Å [GeP₃, with angles of 108, 110 and 114°]", "P1": "1 P at 2.19 Å, 2 Ge at 2.33 and 2.36 Å and 1 Ba at 3.74 Å", "P2": "1 P at 2.19 Å, 2 Ge at 2.30 and 2.56 Å and 1 Ba at 3.54 Å"}, "lowest_mixture_of_other_formulas": [{"formula": "GeP", "space_group": "C2/m", "share_of_atoms": 0.7, "formation_energy_eV_per_atom": -0.024, "structure_is_from": "the Materials Project"}, {"formula": "Ba3P14", "space_group": "P2_1/c", "share_of_atoms": 0.266, "formation_energy_eV_per_atom": -0.629, "structure_is_from": "the Materials Project"}, {"formula": "BaP10", "space_group": "Cmc2_1", "share_of_atoms": 0.034, "formation_energy_eV_per_atom": -0.342, "structure_is_from": "the Materials Project"}], "energy_above_that_mixture_meV_per_atom": -25}, "measured": ["Measured: band gap 1.6 eV (powder, diffuse reflectance)."], "structure": {"cell": {"a": 12.728, "c": 9.342}, "sites": [["Ba", "3a", 0, 0, 0], ["Ge", "3b", 0, 0, 0.5], ["Ge", "18f", 0.0296, 0.4284, 0.0461], ["P", "18f", 0.0047, 0.5701, 0.7062], ["P", "18f", 0.067, 0.8945, 0.6815]], "relaxed_in": "r²SCAN", "before_relaxation": {"source": "a calculated one from the Open Quantum Materials Database", "space_group": "R-3", "cell": {"a": 12.761, "c": 9.366}, "sites": [["Ba", "3a", 0, 0, 0], ["Ge", "3b", 0, 0, 0.5], ["Ge", "18f", 0.0302, 0.4284, 0.0473], ["P", "18f", 0.0063, 0.5701, 0.7043], ["P", "18f", 0.0679, 0.8957, 0.6829]]}}, "notes_on_the_results": {"notes": ["Through its 12 P, Ba shares faces with 2 Ge, and corners with 18 Ge. Through its 6 P, Ge1 shares faces with 2 Ba, and corners with 6 Ge (Ge–P–Ge 99°). Through its 3 P, Ge2 shares corners with 3 Ba and 3 Ge (Ge–P–Ge 99 to 101°).", "The relaxed crystal is itself among the listed phases, one from OQMD.", "No moments survive from a start with parallel spins.", "The band gap is indirect, from the zone-boundary point k = (0.5, 0, 0.5) to a point near k = (0.83, −0.4, 0.34). At their nearest, the two edges' k-points lie 0.24 Å⁻¹ apart. The least direct gap lies at a point near k = (0.43, −0.07, 0.41). Here k is in the reciprocal axes of the conventional cell."]}, "run_times": {"relaxation_and_ground_state": ["r²SCAN single point, 2 runs (20 atoms): 10 s (3×3×3 k-mesh, spin-polarised) and 12 s (100 k-points) on 4 vCPUs.", "r²SCAN relaxation (20 atoms, 3×3×3 k-mesh, 6 steps): 17 s on 4 vCPUs (Intel Xeon 6975P-C).", "r²SCAN single point with band energies, 4 runs (20 atoms, 3×3×3 k-mesh): from 13 s (bands at 19 k-points) to 41 s (bands at 48 k-points) on 4 vCPUs (Intel Xeon), summing to 1.8 min.", "Together these used 9.9 vCPU-minutes."]}}